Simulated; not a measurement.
{"formula": "Fr3Rb2(O2)4", "space_group": "C2/m", "property": "relaxed structure and formation energy", "method": {"name": "r²SCAN+rVV10", "program": "dft", "known_error": "On compounds with a large volume per atom in our tests, it missed measured formation enthalpies by 0.06 eV per atom and volumes by 1.7% on average."}, "notes": ["The values with spin–orbit coupling rest on a further run, with no atom moved and the spins started along c. All the others leave it out.", "The hull is built from a list of measured and predicted phases of these elements, in the same method. Most of those were relaxed by a learned potential and then loosely by DFT, which in a few left the potential's cell as it was.", "The states at the Fermi level are averaged over about 0.1 eV.", "A label such as Fr1 counts that element's sites, in the structure's order.", "The formation energy is relative to bcc Fr (a calculated form, as the solid has never been made), bcc Rb and O₂ molecules.", "Our list of phases has no other structure of this formula, so none was compared.", "Nearly all the compounds of Fr from which the hull is built are copies of like elements' compounds, so a missing competing phase is likelier than usual.", "Francium has no stable isotope, so this crystal is radioactive.", "r²SCAN+rVV10 can give a metal moments that are too large, or that the real one lacks, and can choose the wrong order."], "caution": "Some of these results are doubtful; see the notes after them.", "structure": {"cell": {"a": 11.198, "b": 9.498, "c": 8.116, "beta": 132.05}, "sites": [["Fr", "2a", 0, 0, 0], ["Fr", "4h", 0, 0.2684, 0.5], ["Rb", "4i", 0.3363, 0, 0.9605], ["O", "4i", 0.1756, 0, 0.5079], ["O", "4i", 0.3264, 0, 0.5907], ["O", "8j", 0.1947, 0.2151, 0]], "relaxed_in": "r²SCAN+rVV10", "before_relaxation": {"source": "a guess, made by putting other elements into another crystal's structure, with its cell estimated from like compounds, by learned potentials and a fit to DFT's volumes", "space_group": "C2/m", "cell": {"a": 11.333, "b": 9.706, "c": 8.089, "beta": 131.64}, "sites": [["Fr", "2a", 0, 0, 0], ["Fr", "4h", 0, 0.2628, 0.5], ["Rb", "4i", 0.3369, 0, 0.9597], ["O", "4i", 0.1798, 0, 0.5033], ["O", "4i", 0.3337, 0, 0.591], ["O", "8j", 0.1957, 0.2156, 0.0022]]}}, "values": {"formation_energy_eV_per_atom": -0.987, "energy_above_hull_meV_per_atom": 44, "band_gap_eV": 0.0, "states_at_fermi_level_per_eV_per_atom": 0.62, "unenhanced_sommerfeld_coefficient_mJ_per_K2_per_mol_of_atoms": 1.45, "density_g_per_cm3": 5.02, "volume_Å3_per_atom": 24.65, "magnetic_order": "ferromagnetic", "kind_of_order_is_decided_in_this_method": false, "net_moment_μB_per_formula_unit": 3.0, "formation_energy_with_spin_orbit_eV_per_atom": -0.988, "band_gap_with_spin_orbit_eV": 0.0, "states_at_fermi_level_with_spin_orbit_per_eV_per_atom": 0.62, "dimensions_of_bonding": 3, "is_polar": false, "nearest_neighbours_Å": {"O–O": 1.33, "Rb–O": 2.73, "Fr–O": 2.99}, "neighbours": {"Fr1": "6 O (4 at 2.99 and 2 at 3.16 Å) [FrO₆ octahedron, angles 79 to 101°; 2 more O at 3.59 Å]", "Fr2": "8 O (4 at 3.10, 2 at 3.19 and 2 at 3.33 Å) [2 more O at 4.10 Å]", "Rb": "7 O at 2.73 to 3.02 Å", "O1": "1 O at 1.33 Å, 1 Rb at 2.81 Å and 3 Fr (1 at 3.16 and 2 at 3.19 Å)", "O2": "1 O at 1.33 Å, 2 Rb at 2.93 and 3.02 Å and 2 Fr at 3.33 Å", "O3": "1 O at 1.41 Å, 2 Rb at 2.73 and 2.77 Å and 3 Fr (1 at 2.99 and 2 at 3.10 Å)"}, "shortest_distances_of_other_pairs_Å": {"Rb–Rb": 3.27, "Fr–Rb": 3.97}, "lowest_mixture_of_other_formulas": [{"formula": "Fr4(O2)3", "space_group": "I-42d", "share_of_atoms": 0.577, "formation_energy_eV_per_atom": -1.032, "structure_is_by_analogy": true}, {"formula": "RbO2", "space_group": "Immm", "share_of_atoms": 0.231, "formation_energy_eV_per_atom": -0.992, "structure_is_by_analogy": true}, {"formula": "Rb4(O2)3", "space_group": "R3c", "share_of_atoms": 0.192, "formation_energy_eV_per_atom": -1.078, "structure_is_from": "our own calculations"}], "energy_above_that_mixture_meV_per_atom": 44}, "notes_on_the_results": {"notes": ["DFT reaches this structure both by itself and after a learned potential has taken the relaxation's first steps. No distortion of lower symmetry was looked for, except any that an order of spins or orbitals brings, so the crystal may be unstable against one.", "The relaxed crystal is itself among the listed phases, one built by analogy with a form of Cs₃Rb₂O₈.", "The magnetic order is undecided, since the lowest states are too close to rank with confidence.", "The crystal's O₂ or O₃ groups have unpaired electrons, which r²SCAN+rVV10 spreads into a band. The superoxides of K, Rb and Cs are really insulators (Kováčik et al., 2012, arXiv:1206.1423), and this crystal may well be one too."]}, "run_times": {"relaxation_and_ground_state": ["The learned potential PET-MAD, first guess at the structure, which DFT may not use (13 atoms): 11 s on 4 vCPUs (Intel Xeon).", "r²SCAN+rVV10 single point, 3 runs (13 atoms): from 26 s (60 k-points, light settings) to 1.9 min (3×3×3 k-mesh, spin-polarised) on 4 vCPUs, summing to 4.0 min.", "r²SCAN+rVV10 single point, 21 runs (spin-polarised): from 10 s (13 atoms, 60 k-points, light settings) to 9.5 min (13 atoms, 288 k-points) on 16 vCPUs, summing to 23 min.", "r²SCAN+rVV10 relaxation, 2 runs (13 atoms, spin-polarised): 1.8 min (60 k-points, 5 steps) and 2.0 min (5×5×5 k-mesh, 11 steps) on 16 vCPUs.", "r²SCAN+rVV10 single point with band energies, 2 runs (13 atoms, 288 k-points, spin-polarised): 48 s (bands at 213 k-points) and 69 s (bands at 19 k-points) on 16 vCPUs.", "r²SCAN+rVV10 single point with density of states (13 atoms, 60 k-points, 480-point k-mesh for the density of states, spin-polarised): 47 s on 16 vCPUs (Intel Xeon).", "r²SCAN+rVV10+SOC single point with density of states (13 atoms, 60 k-points, 480-point k-mesh for the density of states): 4.5 min on 16 vCPUs (AMD EPYC).", "Together these used 9.3 vCPU-hours."]}}